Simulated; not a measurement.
{"formula": "MgMnZn4", "space_group": "F-43m", "property": "optical response and colour of a metal", "method": {"name": "r²SCAN", "program": "dft", "known_error": "In our tests on 21 metals, its reflectance near 633 nm missed the measured one by 4 percentage points in the median, but by 19 to 28 in copper, TiN and AuAl₂, and in an earlier test by 38 in VN."}, "notes": ["The spectrum is that of independent particles, without local fields or spin–orbit coupling. The free electrons' damping isn't calculated, but taken as 0.1 eV. The transitions between bands are smeared by 0.1 eV, and their lifetimes, which would smooth peaks and dips, are left out.", "A reflectance is a flat surface's at normal incidence, and the colour is that of its mirror reflection in daylight. They and ε are means over polarisations. The film is free-standing and has that mean ε, and the sunlight is AM1.5G. The sphere is far smaller than the wavelength, and a value for a range is a mean over photon energy. The dip is the lowest clear local minimum from 390 to 750 nm, and its place is only rough.", "These are the figures of the magnetic order that is given, and can change much with that order. The plasma energy and colour can be far off if the moments are false. Its magnetic order, with its orbitals, has less symmetry than the structure, and so adds to any difference between polarisations. Domains, or warmth, would average that part out.", "The lowest plasmon is taken as the first energy at which ε₁ rises through zero with an ε₂ under 2, or under 5 if that zero is sharp. The strongest peak of energy loss can lie far higher. Over 8 eV ε₁ often grazes zero, so the plasmon can be many eV wide, and another zero could have counted. Its energy hasn't been tested against measurement.", "The remaining notes are on the crystal's structure and ground state.", "r²SCAN can give a metal moments that are too large, or that the real one lacks, and can choose the wrong order."], "caution": "The crystal's structure or ground state is in some doubt; see the notes after the results.", "values": {"unscreened_plasma_energy_of_free_electrons_eV": 3.8, "lowest_plasmon_eV": 12.76, "interband_onset_eV": null, "reflectance_percent": {"450 nm": 64, "550 nm": 65, "633 nm": 65, "650 nm": 65}, "permittivity_at_633_nm": {"ε1": -7.9, "ε2": 31}, "dip_in_reflectance": {"wavelength_nm": 400, "reflectance_percent": 60}, "interband_ε2": {"0.5 eV": 133, "0.75 eV": 76, "1 eV": 49, "1.25 eV": 39, "1.5 eV": 35, "2 eV": 30, "3 eV": 16, "5 eV": 4.6}, "plasmonic_quality_−ε1/ε2_at_633_nm": 0.25, "colour_CIELAB": {"L*": 84, "a*": 0, "b*": 1, "C*": 1}, "sunlight_absorbed_by_an_opaque_piece_percent": 33, "daylight_through_a_10_nm_film_percent": 15, "width_of_hyperbolic_range_eV": null, "absorption_of_a_small_sphere_in_water_um2_per_um3": {"400 to 700 nm": 11, "700 to 1350 nm": 3.7}, "mean_interband_ε2_from_800_to_2500_nm": 60}, "structure": {"cell": {"a": 7.136}, "sites": [["Mg", "4a", 0, 0, 0], ["Mn", "4c", 0.25, 0.25, 0.25], ["Zn", "16e", 0.6246, 0.6246, 0.6246]], "relaxed_in": "r²SCAN", "starting_structure": "a calculated one from the Alexandria database"}, "ground_state": {"method": "r²SCAN", "program": "dft", "energy_above_hull_meV_per_atom": 14, "magnetic_order": "antiferromagnetic"}, "notes_on_the_results": {"notes": ["The free electrons' plasma energy is 3.80 eV (4.0 at 55° from b, 3.7 at 35° from a and 3.7 at 45° from c). The mean ε₁ first rises through zero at 0.28 eV, but with an ε₂ of 156 that is too damped to count as a plasmon. The lowest zero that is sharp, or has little loss, is the plasmon at 12.76 eV.", "Up to 8 eV, the mean ε₂ of the transitions between bands has a local peak of 145 at 0.4 eV. It is already over 1 at 0.3 eV, the lowest energy that is looked at, so no onset is given. A clear window, in which it stays under 1 just above the plasmon, is looked for only where the plasmon lies under 5 eV.", "At 633 nm, depending on the polarisation, the reflectance runs from 64 to 66%, a contrast of 2 points.", "The absorption of a small sphere of it in water has no strong, clear peak between 0.5 and 5 eV, but rises to 80 μm² per μm³ by 5 eV. The sphere's plasmon needs ε₁ near −3.5 and a small ε₂.", "From 0.41 eV to 0.49 eV, ε₁ is negative for one polarisation and positive for another. But to count as hyperbolic it has to be larger in size than ε₂ in both, and no such range is 0.05 eV wide. Within that stretch it comes nearest at 0.43 eV, where ε is −13 + 206i at 55° from a and 10 + 141i at 45° from b.", "The order of its spins splits polarisations that the structure makes alike, so its contrast between polarisations and any hyperbolic range may owe something to that order, and aren't given as values.", "The remaining notes are on the crystal's structure and ground state.", "In its magnetic order, a distortion strains the crystal by up to 0.4% and shifts atoms by up to 0.03 Å, which is averaged out in the structure that is given."]}, "run_times": {"this_property": ["r²SCAN single point with independent-particle optics (12 atoms, 500 k-points, 140 bands, k·p interpolation between the k-points, spin-polarised): 88 s on 16 vCPUs (AMD EPYC)."]}}